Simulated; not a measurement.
{"formula": "Tl2Pa3Se8", "space_group": "C2/m", "property": "relaxed structure and formation energy", "method": {"name": "r²SCAN+rVV10", "program": "dft", "known_error": "On compounds of Pa to Cm in our tests, with or without rVV10, it missed over 50 measured formation enthalpies by 0.07 to 0.08 eV per atom and 147 volumes by 2.2% on average. Its competing phases and elements may have used any of our builds. Put on one zero, their energies agreed within 0.13 meV per atom in nine of ten, but about one magnetic run in fifty ended in another state."}, "notes": ["A learned potential took the relaxation's first steps, and DFT finished it. No distortion of lower symmetry was looked for, except any that an order of spins or orbitals brings, so the crystal may be unstable against one.", "The values with spin–orbit coupling rest on a further run, with no atom moved and the spins started along c. All the others leave it out. With Pa to Cm we haven't tested the coupling's effect on the formation energy against measurement, and it can differ much between functionals and between programs.", "The hull is built from a list of measured and predicted phases of these elements, in the same method. Most of those were relaxed by a learned potential and then loosely by DFT, which in a few left the potential's cell as it was.", "In our tests the cohesive energies of Th to Cm missed by up to 1 eV per atom.", "Without spin–orbit coupling, which lowers free atoms of Tl, Pb, Bi and Po, the cohesive energy is too high.", "A label such as Pa1 counts that element's sites, in the structure's order.", "Our list of phases has no other structure of this formula, so none was compared.", "Few compounds of Pa have been made, so a missing competing phase is likelier than usual.", "A partly filled 5f shell has several states in r²SCAN, and a calculation can end in one that is up to 0.1 eV per atom above the lowest, with another gap and another ranking of the magnetic orders.", "The moments on protactinium are the spins alone, without the orbital moment, which opposes the spin and is usually as large or larger. The real moments on protactinium, and their order, may be quite different, or they may vanish.", "Protactinium has no stable isotope, so this crystal is radioactive.", "Its two gaps alone don't show whether spin–orbit coupling has inverted the bands.", "r²SCAN+rVV10 can choose the wrong magnetic order, or give one to a crystal that really has none."], "caution": "Some of these results are doubtful; see the notes after them.", "structure": {"cell": {"a": 15.334, "b": 8.303, "c": 7.247, "beta": 108.57}, "sites": [["Tl", "4i", 0.2663, 0, 0.8371], ["Pa", "2a", 0, 0, 0], ["Pa", "4h", 0, 0.2574, 0.5], ["Se", "4i", 0.1047, 0, 0.3976], ["Se", "4i", 0.3855, 0, 0.5406], ["Se", "8j", 0.1031, 0.2315, 0.8935]], "relaxed_in": "r²SCAN+rVV10", "before_relaxation": {"source": "a calculated one from the Alexandria database", "space_group": "C2/m", "cell": {"a": 15.707, "b": 8.472, "c": 7.256, "beta": 108.15}, "sites": [["Tl", "4i", 0.2639, 0, 0.8404], ["Pa", "2a", 0, 0, 0], ["Pa", "4h", 0, 0.2571, 0.5], ["Se", "4i", 0.1008, 0, 0.4025], ["Se", "4i", 0.3929, 0, 0.5515], ["Se", "8j", 0.1018, 0.2291, 0.8898]]}}, "values": {"formation_energy_eV_per_atom": -1.257, "energy_above_hull_meV_per_atom": 72, "cohesive_energy_eV_per_atom": 4.87, "band_gap_eV": 0.09, "gap_is_direct": true, "least_direct_gap_eV": 0.09, "density_g_per_cm3": 6.58, "volume_Å3_per_atom": 33.64, "magnetic_order": "ferromagnetic", "kind_of_order_is_decided_in_this_method": false, "net_moment_μB_per_formula_unit": 1.0, "formation_energy_with_spin_orbit_eV_per_atom": -1.25, "band_gap_with_spin_orbit_eV": 0.07, "dimensions_of_bonding": 3, "is_polar": false, "nearest_neighbours_Å": {"Pa–Se": 2.75, "Tl–Se": 3.21}, "neighbours": {"Tl": "6 Se at 3.21 to 3.36 Å [TlSe₆ trigonal prism]", "Pa1": "6 Se (4 at 2.75 and 2 at 2.82 Å) [PaSe₆ octahedron, angles 85 to 95°]", "Pa2": "6 Se (2 at 2.75, 2 at 2.79 and 2 at 2.91 Å) [PaSe₆ octahedron, angles 82 to 97°]", "Se1": "3 Pa (1 at 2.82 and 2 at 2.91 Å) and 1 Tl at 3.36 Å", "Se2": "2 Pa at 2.75 Å (94° apart) and 1 Tl at 3.23 Å", "Se3": "2 Pa at 2.75 and 2.79 Å (99° apart) and 2 Tl at 3.21 and 3.28 Å"}, "lowest_mixture_of_other_formulas": [{"formula": "TlPa2Se5", "space_group": "I4/mcm", "share_of_atoms": 0.769, "formation_energy_eV_per_atom": -1.406, "structure_is_from": "Alexandria"}, {"formula": "Tl3PaSe4", "space_group": "Cmmm", "share_of_atoms": 0.154, "formation_energy_eV_per_atom": -0.936, "structure_is_from": "Alexandria"}, {"formula": "PaSe3", "space_group": "P2_1/m", "share_of_atoms": 0.077, "formation_energy_eV_per_atom": -1.356, "structure_is_by_analogy": true}], "energy_above_that_mixture_meV_per_atom": 72}, "notes_on_the_results": {"notes": ["Through its 6 Se, Tl shares edges with 2 Tl and 3 Pa, and corners with 7 Pa. Through its 6 Se, Pa1 shares edges with 2 Tl and 4 Pa, and corners with 6 Tl. Through its 6 Se, Pa2 shares edges with 2 Tl and 4 Pa, and corners with 4 Tl.", "The formation energy is relative to hcp Tl, tetragonal Pa and trigonal Se.", "The magnetic order is undecided, since the lowest states are too close to rank with confidence.", "The band gap is direct, at the zone-boundary point k = (0.5, 0.5, 0). Both edges of the gap belong to the majority spin. r²SCAN puts the filled 5f levels of protactinium too high and the empty ones too low, so the real gap may be much wider than r²SCAN's. Here k is in the reciprocal axes of the conventional cell."]}, "run_times": {"relaxation_and_ground_state": ["The learned potential PET-MAD, first guess at the structure, which DFT may not use (13 atoms): 16 s on 4 vCPUs (AMD EPYC).", "r²SCAN+rVV10 single point (13 atoms, 24 k-points, spin-polarised): 59 s on 4 vCPUs (Intel Xeon).", "r²SCAN+rVV10 single point, 13 runs: from 13 s (13 atoms, 84 k-points, light settings) to 1.7 min (26 atoms, 48 k-points, spin-polarised, light settings) on 16 vCPUs (Intel Xeon), summing to 9.8 min.", "r²SCAN+rVV10 relaxation, 8 runs (spin-polarised): from 61 s (26 atoms, 24 k-points, 7 steps) to 5.6 min (26 atoms, 120 k-points, 2 steps) on 16 vCPUs (Intel Xeon), summing to 17 min.", "r²SCAN+rVV10 single point, 4 runs (spin-polarised, light settings): from 97 s (13 atoms, 84 k-points) to 3.8 min (26 atoms, 48 k-points) on 16 vCPUs (Intel Xeon), summing to 11 min.", "r²SCAN+rVV10 single point with band energies, 3 runs (13 atoms, spin-polarised): from 29 s (72 k-points, bands at 13 k-points) to 1.7 min (240 k-points, bands at 151 k-points) on 16 vCPUs (Intel Xeon), summing to 3.2 min.", "r²SCAN+rVV10+SOC single point with band energies, 2 runs (13 atoms, 72 k-points): 78 s (bands at 13 k-points) and 2.1 min (with a search for the band edges over many further k-points) on 16 vCPUs (Intel Xeon).", "Together these used 12 vCPU-hours."]}}